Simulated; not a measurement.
{"formula": "MnS", "space_group": "Fm-3m", "property": "relaxed structure and ground state", "method": {"name": "PBE+D3", "program": "dft", "in_general": "The crystal is relaxed with density functional theory in a plane-wave PAW code, using PBE+D3, with spin. That is PBE, a GGA functional, with the D3(BJ) correction for dispersion forces. DFT starts from a learned potential's guess (PET-MAD or PET-OMat) where that lies near the starting structure, and from the starting structure too where the guess goes far. A few collinear magnetic orders are tried wherever a moment survives, and the relaxation keeps the starting symmetry unless such an order lowers it. All this is at 0 K, for perfectly ordered crystals, without zero-point energy, spin–orbit coupling or a Hubbard U."}, "caution": "Some of these results are doubtful; see the notes after them.", "structure": {"cell": {"a": 5.04}, "sites": [["Mn", "4a", 0, 0, 0], ["S", "4b", 0.5, 0.5, 0.5]], "relaxed_in": "PBE+D3", "starting_structure": "a measured one from the Crystallography Open Database", "before_relaxation": {"space_group": "Fm-3m", "cell": {"a": 5.224}, "sites": [["Mn", "4a", 0, 0, 0], ["S", "4b", 0.5, 0.5, 0.5]]}}, "values": {"volume_Å3_per_atom": 16.01, "density_g_per_cm3": 4.51, "formation_energy_eV_per_atom": -0.717, "band_gap_eV": 0.48, "least_direct_gap_eV": 0.89, "magnetic_order": "antiferromagnetic", "net_spin_moment_μB_per_formula_unit": 0.0, "largest_atomic_spin_moment_μB": 3.99}, "measured": ["Measured at an unlisted temperature: a = 5.224 Å (Wyckoff, Crystal Structures, volume 1, 1963; COD 9008675). The relaxed volume is 10.2% smaller."], "notes_on_the_results": {"notes": ["Relaxed MnS: space group Fm-3m, 2 atoms in the primitive cell, 16.01 Å³ per atom, 4.51 g/cm³", "Neighbours: Mn has 6 S at 2.52 Å [MnS₆ octahedron]. S has 6 Mn at 2.52 Å. The shortest Mn–Mn distance is 3.56 Å.", "DFT ends in this structure both from the starting structure and from a learned potential's guess.", "Formation energy: −0.717 eV per atom, from antiferromagnetic γ-Mn (space group I4/mmm, not its usual form) and orthorhombic S₈ (space group Fddd).", "D3's coefficients for Mn aren't steady in this crystal. As its lengths go from 85% to 102%, their change moves D3's energy by 228 meV per atom, by the program s-dftd3. In our tests of HSE06+D3, crystals in which it moved by over 8 meV per atom typically came out 2% larger in volume than in r²SCAN+rVV10, and others 3% smaller. So this cell and its energy may be false.", "Magnetism: antiferromagnetic, with no net moment. Spins are opposed in half of the Mn–Mn pairs at 3.56 Å and in all at 5.04 Å. The spins form alternating (111) layers, 2.9 Å apart. The pairs that S bridges at over 140° are Mn–S–Mn at 5.04 Å (180°), all opposed. The moments within atomic spheres, whose radii are about 0.4 of each atom's shortest bond and so grow with it, are Mn ±3.99 μB.", "This is the lowest state found from five collinear starts. On the structure relaxed from parallel spins, rougher runs with fewer k-points give the states these energies in meV per Mn, by the share of Mn–Mn pairs that are opposed: this order (half at 3.55 Å and all at 5.02 Å), −108; 2/3 at 3.55 Å and 1/3 at 5.02 Å, −30; 1/3 at 3.55 Å and 1/3 at 5.02 Å, −28; 2/3 at 3.55 Å and none at 5.02 Å, −12.7; parallel, 0. With each relaxed and with the full k-points, this state lies 113 meV per Mn below parallel spins. In the list, the states at −30, −28, −12.7 and 0 are metals.", "This order strains the crystal by up to 0.8%, which is averaged out in the structure above.", "Band gap (PBE+D3): 0.48 eV, indirect. The least direct gap is 0.89 eV. That is in the zone of the magnetic cell, which is twice as large as the crystal's primitive cell and folds its bands."], "on_the_method": {"caveats": ["D3's coefficients for Mn aren't steady in this crystal. As its lengths go from 85% to 102%, their change moves D3's energy by 228 meV per atom, by the program s-dftd3. In our tests of HSE06+D3, crystals in which it moved by over 8 meV per atom typically came out 2% larger in volume than in r²SCAN+rVV10, and others 3% smaller. So this cell and its energy may be false.", "D3's coefficients change steeply with this crystal's size, which may have given it a false cell, energy, modulus or magnetic order."]}}, "run_times": {"this_calculation": ["PBE+D3 single point, 9 runs (spin-polarised): from 1 s (2 atoms, 7×7×7 k-mesh) to 6 s (4 atoms, 784 k-points) on 4 vCPUs (AMD EPYC), summing to 27 s.", "PBE+D3 relaxation, 6 runs (spin-polarised): from 7 s (4 atoms, 256 k-points, 5 steps) to 5.1 min (8 atoms, 288 k-points, 25 steps) on 4 vCPUs (AMD EPYC), summing to 6.4 min.", "PBE+D3 single point with band energies, 2 runs (4 atoms, 784 k-points, spin-polarised): 5 s (bands at 8 k-points) and 14 s (bands at 213 k-points) on 4 vCPUs.", "s-dftd3, D3 dispersion energies at several volumes (2 atoms): 1 s on 4 vCPUs (AMD EPYC).", "Together these used 29 vCPU-minutes."]}}